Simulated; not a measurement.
{"formula": "TlHgAuS2", "space_group": "P2/c", "property": "band gap", "method": {"name": "HSE06, without phonons or spin–orbit coupling, but for the values that name the coupling", "program": "dft", "known_error": "In our tests on 56 compounds of Tl, Pb or Bi, HSE06 without spin–orbit coupling missed the measured gap by 0.5 eV on average, and was usually too wide."}, "notes": ["HSE06's band edges were sought on its k-mesh, at points where the ground state's bands lie at or near their edges, and where its own levels pointed to a narrower gap. So a place that symmetry doesn't fix is usually taken from those bands, and is only rough.", "The change that spin–orbit coupling makes to the gap is from HSE06 made self-consistent with it.", "In our tests on 16 gaps under 4 eV, HSE06 with the coupling was 0.2 eV narrower than measured on average, and it can be 1 eV narrower in an ionic crystal.", "Coordinates of k are in the reciprocal axes of the conventional cell."], "caution": "The crystal's structure or ground state is in some doubt; see the notes after the results.", "structure": {"cell": {"a": 6.13, "b": 5.783, "c": 7.38, "beta": 106.09}, "sites": [["Tl", "2e", 0, 0.3345, 0.25], ["Hg", "2f", 0.5, 0.9605, 0.25], ["Au", "2b", 0.5, 0.5, 0], ["S", "4g", 0.2491, 0.1921, 0.954]], "relaxed_in": "r²SCAN+rVV10", "starting_structure": "a calculated one from the Alexandria database"}, "values": {"band_gap_eV": 0.97, "gap_type": "indirect", "valence_top_at": "zone-boundary point k = (0, 0.5, 0)", "conduction_bottom_at": "Γ", "least_direct_gap_eV": 1.58, "least_direct_gap_at": "near k = (0.15, 0.5, −0.14)", "band_gap_with_spin_orbit_eV": 0.78, "least_direct_gap_with_spin_orbit_eV": 1.48}, "ground_state": {"method": "r²SCAN+rVV10", "program": "dft", "energy_above_hull_meV_per_atom": 63, "band_gap_eV": 0.68, "band_gap_with_spin_orbit_eV": 0.49, "magnetic_order": "none"}, "notes_on_the_results": {"notes": ["The remaining notes are on the crystal's structure and ground state.", "The crystal's relaxation moved far from the starting structure."]}, "run_times": {"this_property": ["HSE06 single point with band energies, 2 runs (10 atoms): 9 s (18 k-points, bands at 2 k-points) and 36 s (80 k-points, bands at 6 k-points) on 16 vCPUs (Intel Xeon).", "HSE06+SOC single point with band energies (10 atoms, 18 k-points, bands at 2 k-points): 1.7 min on 16 vCPUs (Intel Xeon).", "Together these used 39 vCPU-minutes."]}}